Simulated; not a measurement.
{"formula": "Ni(O2)2F2", "space_group": "Pca2_1", "property": "piezoelectric response", "method": {"name": "r²SCAN+rVV10, from the Berry phases and stresses of strained cells, the Born charges and the vibrations at Γ, at 0 K, with those charges from Berry phases, and with the electronic permittivity in HSE06, in its magnetic order", "program": "dft", "known_error": "In our tests of r²SCAN on three crystals like wurtzite, d₃₃ was 2 to 20% from the measured one, and a soft crystal's coefficients, or those whose electrons' and atoms' parts largely cancel, can be much further off; none of those tests was on a magnet."}, "notes": ["Perturbation theory here doesn't take r²SCAN with spin, so the electronic permittivity, on which k² and g rest in part, is HSE06's. In our tests HSE06's electronic permittivity was 5% below the measured one in MnO, and 7 to 25% below PBEsol+U's in four oxides.", "The coefficients are the independent ones of one domain, in Voigt's notation, with x along a and y in the plane of a and b. e is for a held strain, and d for a free crystal. Both change sign in the inverted crystal.", "The remaining notes are on the crystal's structure and ground state.", "Without a U, the gap in r²SCAN+rVV10 of a compound with moments on an open d shell can be several times too narrow.", "r²SCAN+rVV10 can choose the wrong magnetic order, or give one to a crystal that really has none."], "caution": "Some of these results are doubtful; see the notes after them.", "structure": {"cell": {"a": 14.265, "b": 4.8, "c": 5.22}, "sites": [["Ni", "4a", 0.205, 0.3173, 0], ["O", "4a", 0.0512, 0.4846, 0.3078], ["O", "4a", 0.1098, 0.5766, 0.1616], ["O", "4a", 0.095, 1.0738, 0.8875], ["O", "4a", 0.081, 1.0071, 0.6669], ["F", "4a", 0.207, 0.0994, 0.3037], ["F", "4a", 0.1981, 0.5219, 0.6872]], "relaxed_in": "r²SCAN+rVV10", "starting_structure": "a calculated one from the Alexandria database"}, "values": {"largest_longitudinal_e_C_per_m2": 0.1, "largest_longitudinal_d_pC_per_N": 2.3, "largest_shear_d_pC_per_N": 2.9, "size_of_hydrostatic_d_pC_per_N": 0.6, "largest_longitudinal_g_mV_m_per_N": 64.8, "largest_thickness_coupling_k2_percent": 0.6, "largest_shear_thickness_coupling_k2_percent": 0.2, "largest_clamped_film_e31f_C_per_m2": 0.05, "largest_harvesting_figure_GPa": 0.09, "e_C_per_m2": {"e15": -0.02, "e24": 0.01, "e31": 0.01, "e32": -0.01, "e33": 0.1}, "d_pC_per_N": null, "elastic_constants_GPa": {"C11": 23.6, "C12": 7.3, "C13": 15.0, "C22": 19.2, "C23": 7.5, "C33": 52.9, "C44": 4.7, "C55": 9.6, "C66": 5.7}}, "ground_state": {"method": "r²SCAN+rVV10", "program": "dft", "energy_above_hull_meV_per_atom": 130, "magnetic_order": "antiferromagnetic"}, "notes_on_the_results": {"notes": ["Strain coefficients, for a free crystal, as calculated but too unsure to count: d₁₅ = −2.2, d₂₄ = 1.9, d₃₁ = −0.8, d₃₂ = −1.0 and d₃₃ = 2.3 pC/N.", "The longitudinal e is largest in size along c, at +0.10 C/m². Of that, +0.11 comes from the electrons with the atoms held, and −0.01 from the atoms' shifts.", "A plate's most nearly longitudinal thickness vibration has a coupling k² of up to 0.6%, with the plate's normal along c. Along it, the static permittivity with the cell held is 4.0, and the stiffness against stretching is 53 GPa. A shear thickness vibration's k² is up to 0.2%, with the normal along (x, y, z) = (0.59, 0.00, 0.81). Its motion is along (x, y, z) = (0.92, 0.00, −0.38), with an e of 0.03 C/m² in size and a stiffness at zero field of 9.6 GPa. The static permittivity along that normal is 3.8.", "In a film that its substrate holds in the plane, the transverse coefficient e₃₁,f, which is the charge on its faces for a stretch in the plane, is up to 0.05 C/m² in size, with the film's normal along (x, y, z) = (0.90, 0.00, 0.44). With that normal, e₃₁,f is +0.05 C/m² for a stretch along (x, y, z) = (−0.44, 0.00, 0.90), against 0.00 for one across that. Of the +0.05, +0.08 comes from the electrons with the atoms held, and −0.03 from the atoms' shifts. The harvesting figure e₃₁,f²/ε is up to 0.09 GPa, with the normal along (x, y, z) = (0.90, 0.00, 0.43), where the film's relative permittivity is 3.5.", "The strain coefficients d are too unsure to count one by one, since together they would change by more than a quarter with C₁₁, C₂₂, … C₆₆ each 1 GPa stiffer and the vibrations stiffer by their likely error. Most of that change comes from the vibrations, the lowest of which is at 29 cm⁻¹. The largest longitudinal d is less sensitive, and is 2.3 pC/N in size, with the field along c. A plate's largest voltage coefficient g is less sensitive, and is 64.8 mV m/N in size, with the field along c. The largest shear coefficient is less sensitive, and is 2.9 pC/N in size, with the field along (x, y, z) = (0.51, 0.00, 0.86). The hydrostatic coefficient, which is the polarisation that an equal pressure on all sides gives, is less sensitive, and is 0.6 pC/N in size. For a field along the polar axis, in whichever sense gives the larger result, the least of the three principal strain coefficients is −1.0 pC/N.", "A comparison in PBEsol, with a U of 6.2 eV on Ni, without dispersion forces, on the crystal relaxed again, gave no result. The lowest vibration at Γ has a frequency of 6i cm⁻¹, which is within its error of zero, so the calculation can't tell whether the crystal would distort. That vibration's kinetic energy is 85% O and 10% F. That relaxation, and any run in PBEsol with phonons or Berry phases, count in this record's times, but not in its values.", "The remaining notes are on the crystal's structure and ground state.", "The crystal's relaxation moved far from the starting structure."]}, "run_times": {"this_property": ["r²SCAN+rVV10 finite-difference Γ-point phonons with their ground state (56 atoms, 30 k-points, spin-polarised): 80 min on 16 vCPUs (Intel Xeon).", "r²SCAN+rVV10 single point with Berry-phase polarisation, 50 runs (56 atoms, spin-polarised): from 44 s to 4.2 min (both of those: 36 k-points) on 16 vCPUs, summing to 94 min.", "HSE06 single point (56 atoms, 6 k-points, spin-polarised): 3.6 min on 16 vCPUs (Intel Xeon).", "HSE06 DFPT permittivity and Born charges with their ground state (56 atoms, 6 k-points, further k-points of its own for the field's response, spin-polarised): 10 min on 32 vCPUs (AMD EPYC).", "PBEsol+U single point (56 atoms, 16 k-points, spin-polarised): 19 s on 16 vCPUs (AMD EPYC).", "PBEsol+U relaxation, 3 runs (56 atoms, spin-polarised): from 25 s (12 k-points, 2 steps) to 89 s (16 k-points, 15 steps) on 16 vCPUs (AMD EPYC), summing to 2.7 min.", "PBEsol+U single point with band energies, 2 runs (56 atoms, 48 k-points, spin-polarised): 54 s (bands at 4 k-points) and 96 s (bands at 39 k-points) on 16 vCPUs (AMD EPYC).", "PBEsol+U DFPT Γ-point phonons, permittivity and Born charges with their ground state (56 atoms, 16 k-points, further k-points of its own for the field's response, spin-polarised): 16 min on 16 vCPUs (Intel Xeon).", "Together these used 59 vCPU-hours."]}}